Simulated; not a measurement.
{"formula": "Ca2NiPtZn", "space_group": "Imm2", "property": "optical response and colour of a metal", "method": {"name": "r²SCAN", "program": "dft", "known_error": "In our tests on 21 metals, its reflectance near 633 nm missed the measured one by 4 percentage points in the median, but by 19 to 28 in copper, TiN and AuAl₂, and in an earlier test by 38 in VN."}, "notes": ["The spectrum is that of independent particles, without local fields or spin–orbit coupling. The free electrons' damping isn't calculated, but taken as 0.1 eV. The transitions between bands are smeared by 0.1 eV, and their lifetimes, which would smooth peaks and dips, are left out.", "A reflectance is a flat surface's at normal incidence, and the colour is that of its mirror reflection in daylight. They and ε are means over polarisations. The film is free-standing and has that mean ε, and the sunlight is AM1.5G. The sphere is far smaller than the wavelength, and a value for a range is a mean over photon energy. The dip is the lowest clear local minimum from 390 to 750 nm, and its place is only rough.", "The lowest plasmon is taken as the first energy at which ε₁ rises through zero with an ε₂ under 2, or under 5 if that zero is sharp. The strongest peak of energy loss can lie far higher."], "structure": {"cell": {"a": 4.185, "b": 8.746, "c": 5.434}, "sites": [["Ca", "4d", 0, 0.3019, 0], ["Ni", "2a", 0, 0, 0.2512], ["Pt", "2a", 0, 0, 0.7301], ["Zn", "2b", 0, 0.5, 0.5116]], "relaxed_in": "r²SCAN", "starting_structure": "a calculated one from the Open Quantum Materials Database"}, "values": {"unscreened_plasma_energy_of_free_electrons_eV": 4.83, "least_unscreened_plasma_energy_over_polarisations_eV": 4.06, "polarisation_of_plasmon_and_onset": "along a", "lowest_plasmon_eV": 7.55, "interband_onset_eV": null, "reflectance_percent": {"450 nm": 43, "550 nm": 50, "633 nm": 55, "650 nm": 56}, "permittivity_at_633_nm": {"ε1": -5.0, "ε2": 13}, "dip_in_reflectance": {"wavelength_nm": 450, "reflectance_percent": 43}, "interband_ε2": {"0.5 eV": 34, "0.75 eV": 30, "1 eV": 18, "1.25 eV": 19, "1.5 eV": 17, "2 eV": 12, "3 eV": 7.8, "5 eV": 4.8}, "plasmonic_quality_−ε1/ε2_at_633_nm": 0.4, "colour_CIELAB": {"L*": 76, "a*": 0, "b*": 7, "C*": 7}, "sunlight_absorbed_by_an_opaque_piece_percent": 42, "daylight_through_a_10_nm_film_percent": 37, "width_of_hyperbolic_range_eV": 0.0, "absorption_of_a_small_sphere_in_water_um2_per_um3": {"400 to 700 nm": 22, "700 to 1350 nm": 7.7}, "mean_interband_ε2_from_800_to_2500_nm": 23}, "ground_state": {"method": "r²SCAN", "program": "dft", "energy_above_hull_meV_per_atom": 6, "magnetic_order": "none"}, "notes_on_the_results": {"notes": ["The free electrons' plasma energy is 4.83 eV (5.5 along a, 4.1 along b and 4.8 along c). The plasmon is given for light polarised along a, where the crystal conducts best. With the transitions between bands, the lowest plasmon lies at 7.55 eV, where that polarisation's ε₁ rises through zero and ε₂, with the free electrons' part, is 2.0. By axis, the lowest plasmons are: 7.55 eV along a, none under 8 eV (a zero at 1.32 eV is too damped) along b and 7.03 eV along c.", "For light polarised along a, the ε₂ of the transitions between bands is already over 1 at 0.3 eV, the lowest energy that is looked at, so no onset is given. A clear window, in which it stays under 1 just above the plasmon, is looked for only where the plasmon lies under 5 eV.", "At 633 nm, by axis, ε is −10 + 12i along a, −0.04 + 8.7i along b and −4.8 + 17i along c. Depending on the polarisation, it reflects 67% along a, 40% along b and 57% along c, a contrast of 27 points.", "The absorption of a small sphere of it in water has no strong, clear peak between 0.5 and 5 eV, but rises to 96 μm² per μm³ by 5 eV. The sphere's plasmon needs ε₁ near −3.5 and a small ε₂.", "From 1.99 eV to 5.04 eV, ε₁ is negative for one polarisation and positive for another, and that is the widest of several such stretches. But to count as hyperbolic it has to be larger in size than ε₂ in both, and no such range is 0.05 eV wide. Within that stretch it comes nearest at 3.14 eV, where ε is −2.2 + 8.4i along a, 7.3 + 8.0i along b and −7.5 + 8.2i along c."]}, "run_times": {"this_property": ["r²SCAN single point with independent-particle optics (5 atoms, 768 k-points, 50 empty bands): 29 min on 4 vCPUs (AMD EPYC)."]}}